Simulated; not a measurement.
{"formula": "La2MgIr4P3", "space_group": "P-4m2", "property": "orbital make-up of the electronic states", "method": {"name": "r²SCAN, with Löwdin's projections of the states", "program": "our DFT code", "known_error": "In our tests on 61 crystals, our DFT code and VASP agreed within 0.05 eV on a centre and 1 point on a share nine times in ten, but another choice of orbitals often changes a share by 10 to 60% of itself, and typically moves a centre by 0.1 eV, or by 0.3 for an early metal's d and 0.7 for a metal's p."}, "notes": ["Our DFT code projects the states on free atoms' orbitals, made orthogonal by Löwdin's method, and our own script averages over energy, so counts and shares are approximate.", "A shell's centre is the mean energy of the middle 80% of its filled states, over all its element's atoms, and its marks are the means around their 10% and 90% points. Its count includes its share of the bonds, so a formally empty shell has one too.", "Energies are from the Fermi level, and states are counted down to −12 eV, or −17 for La 5d and P 3p. A shell may have gaps between its marks, so its centre is a mean and needn't be a level. Weight in a distant band can pull a mark far out, and the centre too.", "Densities of states are of both spins, and are converged to about 5%, except beside narrow peaks and in dips. Those at the Fermi level are averaged over about 0.1 eV, so beside a steep edge they take in its tail.", "The rest of the states lies in shells that aren't named, such as most elements' outer s, or in no orbital, as between the atoms. Most metals' empty p shells aren't projected on, so their neighbours' counts and shares take in part of that weight.", "The d shell of La is wide enough to take in part of the neighbours' states, so its weight in the filled states and at the Fermi level can be too high.", "The f shell of La is empty in the free atom, so its count is mixed in from other states, and its weight in the filled states and at the Fermi level depends much on the projection.", "These states are calculated without spin–orbit coupling, which would split Ir 5d."], "structure": {"cell": {"a": 4.066, "c": 10.59}, "sites": [["La", "2g", 0, 0.5, 0.2535], ["Mg", "1a", 0, 0, 0], ["Ir", "1c", 0.5, 0.5, 0.5], ["Ir", "1d", 0, 0, 0.5], ["Ir", "2g", 0, 0.5, 0.8458], ["P", "1b", 0.5, 0.5, 0], ["P", "2g", 0, 0.5, 0.6275]], "relaxed_in": "r²SCAN", "starting_structure": "a calculated one from the Alexandria database"}, "values": {"filled_shells": {"La 5d": {"electrons_per_atom": 2.3, "centre_eV": -3.37, "lower_mark_eV": null, "upper_mark_eV": -0.6}, "La 4f": {"electrons_per_atom": 0.2, "centre_eV": -2.25, "lower_mark_eV": -5.2, "upper_mark_eV": -0.4}, "Ir 5d": {"electrons_per_atom": 8.0, "centre_eV": -3.36, "lower_mark_eV": -6.1, "upper_mark_eV": -1.5}, "P 3p": {"electrons_per_atom": 3.6, "centre_eV": -5.14, "lower_mark_eV": -7.3, "upper_mark_eV": -1.3}}, "states_at_the_fermi_level_per_eV_per_atom": 0.33, "mean_states_per_eV_per_atom_in_ranges_from_the_fermi_level": {"−1.5 to 0 eV": 0.45, "−0.3 to 0 eV": 0.31, "0 to 0.3 eV": 0.38, "0 to 1.5 eV": 0.48}, "shares_at_the_fermi_level_percent": {"Ir 5d": 36, "La 5d": 24, "P 3p": 19, "La 4f": 5, "the rest": 16}, "states_at_the_fermi_level_per_eV_per_atom_of_its_element": {"La 5d": 0.4, "La 4f": 0.085, "Ir 5d": 0.29, "P 3p": 0.21}}, "ground_state": {"method": "r²SCAN", "program": "our DFT code", "energy_above_hull_meV_per_atom": 73, "magnetic_order": "none"}, "notes_on_the_results": {"notes": ["Part of La 5d lies far down, among the s bands, which pull its lower mark down to −8.8 eV, so that isn't given as a value.", "Within 1.5 eV of the Fermi level the density of states, per eV and atom and averaged over about 0.1 eV, is highest (0.78) at +0.50 eV. It stays above half of that from +0.18 to +0.93 eV. Within 1.5 eV of the Fermi level it is lowest (0.29) at −0.35 eV."]}, "run_times": {"this_property": ["Our DFT code, r²SCAN single point with density of states (10 atoms, 324 k-points, 1,792-point k-mesh for the density of states): 30 s on 16 vCPUs (AMD EPYC)."]}}